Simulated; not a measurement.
{"formula": "CoRuF6", "space_group": "R-3", "property": "Bader charges", "method": {"name": "r²SCAN+U (U = 2.3 eV on Co), with Bader's analysis of the density", "program": "our DFT code", "known_error": "In our tests on over 100 crystals, our DFT code's and VASP's mean charges of an element differed by 0.01 e in the median, and by about 0.3 e at most, in perchlorates, where our DFT code's match a calculation with all the electrons."}, "notes": ["A Bader charge is not an oxidation state: in a salt it's usually smaller, and in an alloy it also counts how the atoms share the space.", "Our own script averages the atoms' charges, and gives any maximum of the density on a bond between two like atoms of a non-metal or metalloid to those atoms.", "The remaining notes are on the crystal's structure and ground state.", "r²SCAN+U can choose the wrong magnetic order, or give one to a crystal that really has none."], "caution": "The crystal's structure or ground state is in some doubt; see the notes after the results.", "structure": {"cell": {"a": 5.019, "c": 13.707}, "sites": [["Co", "3a", 0, 0, 0], ["Ru", "3b", 0, 0, 0.5], ["F", "18f", 0.0125, 0.3645, 0.2487]], "relaxed_in": "r²SCAN+U (U = 2.3 eV on Co)", "starting_structure": "a calculated one, made by putting other elements into a structure from the Materials Project or the Crystallography Open Database and relaxing it with the learned potential PET-OMat"}, "values": {"mean_charges_e": {"Co": 1.61, "Ru": 2.24, "F": -0.64}, "mean_basin_volumes_Å3": {"Co": 9.0, "Ru": 10.5, "F": 13.4}}, "ground_state": {"method": "r²SCAN+U", "program": "our DFT code", "energy_above_hull_meV_per_atom": 0, "magnetic_order": "antiferromagnetic"}, "notes_on_the_results": {"notes": ["The remaining notes are on the crystal's structure and ground state.", "In its magnetic order, a distortion strains the crystal by up to 0.5% and shifts atoms by up to 0.03 Å, which is averaged out in the structure that is given.", "The crystal has moments on Ru, which has no U, and in our tests on such compounds the gap in r²SCAN+U was typically a third of HSE06's.", "The ground state leaves out spin–orbit coupling, which is strong on Ru, and can change or remove the moments, and with them the order and any gap."]}, "run_times": {"this_property": ["Our DFT code, r²SCAN+U single point with Bader charges (16 atoms, 256 k-points, spin-polarised): 40 s on 16 vCPUs (AMD EPYC)."]}}